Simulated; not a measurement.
{"formula": "Sr2Pt5Ag5", "space_group": "Pmmm", "property": "Bader charges", "method": {"name": "r²SCAN, with Bader's analysis of the density", "program": "our DFT code", "known_error": "In our tests on over 100 crystals, our DFT code's and VASP's mean charges of an element differed by 0.01 e in the median, and by about 0.3 e at most, in perchlorates, where our DFT code's match a calculation with all the electrons."}, "notes": ["Sites are numbered by element in the order of the structure's list, and are given only where an element's atoms differ by 0.05 e or more.", "A Bader charge is not an oxidation state: in a salt it's usually smaller, and in an alloy it also counts how the atoms share the space.", "Our own script averages the atoms' charges, and gives any maximum of the density on a bond between two like atoms of a non-metal or metalloid to those atoms.", "Electrons between the atoms, as in an electride, count as an atom's unless the density has a maximum there.", "The values leave out spin–orbit coupling."], "values": {"mean_charges_e": {"Sr": 1.49, "Pt": -0.57, "Ag": -0.03}, "charges_of_unlike_sites_e": {"Pt1": -0.49, "Pt2": -0.58, "Ag1": -0.07, "Ag2": 0.02, "Ag3": -0.06}, "mean_basin_volumes_Å3": {"Sr": 18.3, "Pt": 22.2, "Ag": 18.0}}, "structure": {"cell": {"a": 4.513, "b": 5.514, "c": 9.555}, "sites": [["Sr", "1a", 0, 0, 0], ["Sr", "1g", 0, 0.5, 0.5], ["Pt", "1d", 0.5, 0, 0.5], ["Pt", "4v", 0.5, 0.2523, 0.2556], ["Ag", "1f", 0.5, 0.5, 0], ["Ag", "2q", 0, 0, 0.3326], ["Ag", "2r", 0, 0.5, 0.1716]], "relaxed_in": "r²SCAN", "starting_structure": "a calculated one from the Alexandria database"}, "ground_state": {"method": "r²SCAN", "program": "our DFT code", "energy_above_hull_meV_per_atom": 75, "magnetic_order": "none"}, "run_times": {"this_property": ["Our DFT code, r²SCAN single point with Bader charges (12 atoms, 378 k-points): 19 s on 16 vCPUs (Intel Xeon)."]}}